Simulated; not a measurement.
{"formula": "YHf3Rh4", "space_group": "R-3m", "property": "optical response and colour of a metal", "method": {"name": "r²SCAN", "program": "dft", "known_error": "In our tests on 21 metals, its reflectance near 633 nm missed the measured one by 4 percentage points in the median, but by 19 to 28 in copper, TiN and AuAl₂, and in an earlier test by 38 in VN."}, "notes": ["The spectrum is that of independent particles, without local fields or spin–orbit coupling. The free electrons' damping isn't calculated, but taken as 0.1 eV. The transitions between bands are smeared by 0.1 eV, and their lifetimes, which would smooth peaks and dips, are left out.", "A reflectance is a flat surface's at normal incidence, and the colour is that of its mirror reflection in daylight. They and ε are means over polarisations. The film is free-standing and has that mean ε, and the sunlight is AM1.5G. The sphere is far smaller than the wavelength, and a value for a range is a mean over photon energy. The dip is the lowest clear local minimum from 390 to 750 nm, and its place is only rough.", "The lowest plasmon is taken as the first energy at which ε₁ rises through zero with an ε₂ under 2, or under 5 if that zero is sharp. The strongest peak of energy loss can lie far higher. Over 8 eV ε₁ often grazes zero, so the plasmon can be many eV wide, and another zero could have counted. Its energy hasn't been tested against measurement."], "structure": {"cell": {"a": 4.523, "c": 25.137}, "sites": [["Y", "3a", 0, 0, 0], ["Hf", "3b", 0, 0, 0.5], ["Hf", "6c", 0, 0, 0.2461], ["Rh", "6c", 0, 0, 0.1321], ["Rh", "6c", 0, 0, 0.3963]], "relaxed_in": "r²SCAN", "starting_structure": "a calculated one from the Alexandria database"}, "values": {"unscreened_plasma_energy_of_free_electrons_eV": 3.69, "least_unscreened_plasma_energy_over_polarisations_eV": 3.11, "polarisation_of_plasmon_and_onset": "across c", "lowest_plasmon_eV": 12.68, "interband_onset_eV": null, "reflectance_percent": {"450 nm": 39, "550 nm": 48, "633 nm": 54, "650 nm": 55}, "permittivity_at_633_nm": {"ε1": -2.6, "ε2": 17}, "dip_in_reflectance": {"wavelength_nm": 450, "reflectance_percent": 39}, "interband_ε2": {"0.5 eV": 67, "0.75 eV": 65, "1 eV": 39, "1.25 eV": 27, "1.5 eV": 23, "2 eV": 16, "3 eV": 11, "5 eV": 13}, "plasmonic_quality_−ε1/ε2_at_633_nm": 0.15, "colour_CIELAB": {"L*": 76, "a*": 0, "b*": 10, "C*": 10}, "sunlight_absorbed_by_an_opaque_piece_percent": 43, "daylight_through_a_10_nm_film_percent": 30, "width_of_hyperbolic_range_eV": 0.0, "absorption_of_a_small_sphere_in_water_um2_per_um3": {"400 to 700 nm": 18, "700 to 1350 nm": 5.3}, "mean_interband_ε2_from_800_to_2500_nm": 44}, "ground_state": {"method": "r²SCAN", "program": "dft", "energy_above_hull_meV_per_atom": 27, "magnetic_order": "none"}, "notes_on_the_results": {"notes": ["The free electrons' plasma energy is 3.69 eV (3.9 across c and 3.1 along c). The plasmon is given for light polarised across c, where the crystal conducts best. That polarisation's ε₁ first rises through zero at 2.21 eV, but with an ε₂ of 14 that is too damped to count as a plasmon. The lowest zero that is sharp, or has little loss, is the plasmon at 12.68 eV.", "Up to 8 eV, the mean ε₂ of the transitions between bands has a local peak of 14 at 4.6 eV. For light polarised across c, the ε₂ of the transitions between bands is already over 1 at 0.3 eV, the lowest energy that is looked at, so no onset is given. A clear window, in which it stays under 1 just above the plasmon, is looked for only where the plasmon lies under 5 eV.", "At 633 nm, depending on the polarisation, it reflects 55% across c and 52% along c, a contrast of 3 points.", "The absorption of a small sphere of it in water has no strong, clear peak between 0.5 and 5 eV, but rises to 41 μm² per μm³ by 5 eV. The sphere's plasmon needs ε₁ near −3.5 and a small ε₂.", "From 0.45 eV to 1.10 eV, ε₁ is negative for one polarisation and positive for another, and that is the widest of several such stretches. But to count as hyperbolic it has to be larger in size than ε₂ in both, and no such range is 0.05 eV wide. Within that stretch it comes nearest at 1.00 eV, where ε is −26 + 39i across c and 6.2 + 42i along c."]}, "run_times": {"this_property": ["r²SCAN single point with independent-particle optics (8 atoms, 400 k-points, 164 bands, k·p interpolation between the k-points): 2.0 min on 4 vCPUs (AMD EPYC)."]}}